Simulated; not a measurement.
{"formula": "TaNbGaC", "space_group": "P6_3mc", "property": "orbital make-up of the electronic states", "method": {"name": "r²SCAN, with Löwdin's projections of the states", "program": "our DFT code", "known_error": "In our tests on 61 crystals, our DFT code and VASP agreed within 0.05 eV on a centre and 1 point on a share nine times in ten, but another choice of orbitals often changes a share by 10 to 60% of itself, and typically moves a centre by 0.1 eV, or by 0.3 for an early metal's d and 0.7 for a metal's p."}, "notes": ["Our DFT code projects the states on free atoms' orbitals, made orthogonal by Löwdin's method, and our own script averages over energy, so counts and shares are approximate.", "A shell's centre is the mean energy of the middle 80% of its filled states, over all its element's atoms, and its marks are the means around their 10% and 90% points. Its count includes its share of the bonds, so a formally empty shell has one too.", "Energies are from the Fermi level, and states are counted down to −17 eV. A shell may have gaps between its marks, so its centre is a mean and needn't be a level. Weight in a distant band can pull a mark far out, and the centre too.", "Densities of states are of both spins, and are converged to about 5%, except beside narrow peaks and in dips. Those at the Fermi level are averaged over about 0.1 eV, so beside a steep edge they take in its tail.", "The rest of the states lies in shells that aren't named, such as most elements' outer s, or in no orbital, as between the atoms. Most metals' empty p shells aren't projected on, so their neighbours' counts and shares take in part of that weight.", "These states are calculated without spin–orbit coupling, which would split Ta 5d."], "values": {"filled_shells": {"Ta 5d": {"electrons_per_atom": 3.9, "centre_eV": -3.61, "lower_mark_eV": null, "upper_mark_eV": -0.8}, "Nb 4d": {"electrons_per_atom": 4.1, "centre_eV": -3.37, "lower_mark_eV": -8.0, "upper_mark_eV": -0.7}, "Ga 4s": {"electrons_per_atom": 1.1, "centre_eV": -6.71, "lower_mark_eV": -9.2, "upper_mark_eV": -3.6}, "Ga 4p": {"electrons_per_atom": 2.2, "centre_eV": -3.27, "lower_mark_eV": -7.7, "upper_mark_eV": -1.4}, "C 2p": {"electrons_per_atom": 3.2, "centre_eV": -5.08, "lower_mark_eV": -6.6, "upper_mark_eV": -3.5}}, "states_at_the_fermi_level_per_eV_per_atom": 0.4, "mean_states_per_eV_per_atom_in_ranges_from_the_fermi_level": {"−1.5 to 0 eV": 0.31, "−0.3 to 0 eV": 0.42, "0 to 0.3 eV": 0.35, "0 to 1.5 eV": 0.49}, "shares_at_the_fermi_level_percent": {"Nb 4d": 47, "Ta 5d": 39, "Ga 4p": 8, "C 2p": 4, "the rest": 3}, "states_at_the_fermi_level_per_eV_per_atom_of_its_element": {"Ta 5d": 0.61, "Nb 4d": 0.74, "Ga 4s": 0.004, "Ga 4p": 0.13, "C 2p": 0.063}}, "structure": {"cell": {"a": 3.121, "c": 13.568}, "sites": [["Ta", "2b", "1/3", "2/3", 0], ["Nb", "2b", "1/3", "2/3", 0.3191], ["Ga", "2b", "1/3", "2/3", 0.6594], ["C", "2a", 0, 0, 0.4109]], "relaxed_in": "r²SCAN", "starting_structure": "a calculated one from the Open Quantum Materials Database"}, "ground_state": {"method": "r²SCAN", "program": "our DFT code", "energy_above_hull_meV_per_atom": 9, "magnetic_order": "none"}, "notes_on_the_results": {"notes": ["Part of Ta 5d lies far down, among the s bands, which pull its lower mark down to −8.5 eV, so that isn't given as a value.", "Within 1.5 eV of the Fermi level the density of states, per eV and atom and averaged over about 0.1 eV, is highest (0.65) at +0.95 eV. Within 1.5 eV of the Fermi level it is lowest (0.22) at −0.95 eV."]}, "run_times": {"this_property": ["Our DFT code, r²SCAN single point with density of states (8 atoms, 507 k-points, 2,880-point k-mesh for the density of states): 31 s on 4 vCPUs (AMD EPYC)."]}}